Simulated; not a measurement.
{"formula": "KMnMo2O8", "space_group": "P-1", "property": "magnetic ground state among collinear orders", "method": {"name": "r²SCAN+U (U = 1.7 eV on Mn and 2.7 eV on Mo)", "program": "dft", "known_error": "On oxides and halides with a U in our tests, it told rightly whether a magnet has a net moment or is an antiferromagnet in 158 of 184, missed measured ordered moments by 0.3 μB on average, and gave an order to 10 of 11 that really have none. Its competing phases and elements may have used any of our builds. Put on one zero, their energies agreed within 0.13 meV per atom in nine of ten, but about one magnetic run in fifty ended in another state."}, "notes": ["The moments are spins alone, and a site's is that within a sphere whose radius is about 0.4 of its atom's shortest bond.", "In our tests on oxides, the gap in r²SCAN with a U missed measured ones by 0.5 eV on average, and was about as often too wide as too narrow."], "caution": "Some of these results are doubtful; see the notes after them.", "values": {"magnetic_order": "antiferromagnetic", "kind_of_order_is_decided_in_this_method": true, "net_moment_μB_per_formula_unit": 0.0, "site_moments_μB": {"Mn": [3.29, -3.29]}, "list_of_orders": [{"order": "the ground state's order (spins opposed in all of the Mn–Mn pairs at 5.23 Å, all at 5.32 Å and all at 7.68 Å)", "energy_meV_per_magnetic_atom": -6.6}, {"order": "spins opposed in all of the Mn–Mn pairs at 5.23 Å, all at 5.32 Å and none at 7.68 Å", "energy_meV_per_magnetic_atom": -6.6}, {"order": "spins opposed in none of the Mn–Mn pairs at 5.23 Å, all at 5.32 Å and none at 7.68 Å", "energy_meV_per_magnetic_atom": -5.6}, {"order": "spins opposed in none of the Mn–Mn pairs at 5.23 Å, all at 5.32 Å and all at 7.68 Å", "energy_meV_per_magnetic_atom": -5.6}, {"order": "parallel spins", "energy_meV_per_magnetic_atom": 0}]}, "structure": {"cell": {"a": 5.227, "b": 5.321, "c": 7.678, "alpha": 84.51, "beta": 87.4, "gamma": 67.42}, "sites": [["K", "1a", 0, 0, 0], ["Mn", "1b", 0, 0, 0.5], ["Mo", "2i", 0.3833, 0.3623, 0.2892], ["O", "2i", 0.2434, 0.7986, 0.6884], ["O", "2i", 0.2143, 0.2173, 0.4523], ["O", "2i", 0.267, 0.7148, 0.3129], ["O", "2i", 0.3045, 0.3201, 0.0817]], "relaxed_in": "r²SCAN+U (U = 1.7 eV on Mn and 2.7 eV on Mo)", "starting_structure": "a calculated one from the Open Quantum Materials Database"}, "ground_state": {"method": "r²SCAN+U", "program": "dft", "energy_above_hull_meV_per_atom": 1}, "notes_on_the_results": {"notes": ["By their coarse meshes of k-points, the list's energies can be several meV off.", "Spins are opposed in all of the Mn–Mn pairs at 5.23 Å and in all at 5.32 Å. The spins form alternating (111) layers, 3.9 Å apart.", "This is the lowest state found from 12 collinear starts. The list's distances and energies, per Mn, are from rougher runs with fewer k-points, on the structure relaxed from parallel spins. With the full k-points, and relaxed only where that promised a gain, this state lies 6.6 meV per Mn below parallel spins. Relaxing this order promised next to no gain, so its structure is the one to which the parallel start relaxed. The list leaves out further states, from −0.6 up.", "The electrons with a U may settle in several states, and this is the lowest that a search found in this cell."]}}